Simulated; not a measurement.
{"formula": "K4IrO6", "space_group": "R-3c", "property": "electric field gradients and quadrupole couplings", "method": {"name": "r²SCAN", "program": "dft", "known_error": "These runs use the DFT code's usual PAW data, as the ground state did."}, "notes": ["The gradients are for atoms at rest. Vzz is the tensor's principal value of largest size. A coupling is the size of eQVzz/h, for the isotope's tabulated quadrupole moment Q (Stone, IAEA, INDC(NDS)-0833, 2021). A site's number counts its element's sites in the structure's order.", "Spin–orbit coupling is left out, which can move the gradients at and beside Ir. In our tests it moved some heavy elements' by next to nothing, and Bi's in Bi₂Se₃ by over half.", "The gradient at Ir depends on how its open d shell is filled, which spin–orbit coupling, left out here, can change. In our tests on four salts of Fe with nearly degenerate d orbitals, the splittings were mostly 1.6 to 3 times too large.", "The remaining notes are on the crystal's structure and ground state.", "The magnetic orders were compared without spin–orbit coupling, which is strong on Ir, and can change which is lowest.", "r²SCAN can choose the wrong magnetic order, or give one to a crystal that really has none."], "caution": "The crystal's structure or ground state is in some doubt; see the notes after the results.", "structure": {"cell": {"a": 10.045, "c": 12.792}, "sites": [["K", "6a", 0, 0, 0.25], ["K", "18e", 0.3564, 0, 0.25], ["Ir", "6b", 0, 0, 0], ["O", "36f", 0.0175, 0.1607, 0.4147]], "relaxed_in": "r²SCAN", "starting_structure": "a calculated one from the Alexandria database"}, "values": {"sites": {"K1": {"Vzz_1e21_V_per_m2": -5.67, "asymmetry": 0.03, "isotope": "39K", "quadrupole_coupling_size_MHz": 8.27, "highest_NQR_line_MHz": 4.14}, "K2": {"Vzz_1e21_V_per_m2": -2.72, "asymmetry": 0.26, "isotope": "39K", "quadrupole_coupling_size_MHz": 3.97, "highest_NQR_line_MHz": 2.01}, "Ir": {"Vzz_1e21_V_per_m2": 22.1, "asymmetry": 0.08, "Vzz_axis": "towards a neighbouring O", "isotope": "191Ir", "quadrupole_coupling_size_MHz": 435, "highest_NQR_line_MHz": 218}, "O": {"Vzz_1e21_V_per_m2": -7.37, "asymmetry": 0.57, "isotope": "17O", "quadrupole_coupling_size_MHz": 4.56, "highest_NQR_line_MHz": 1.29}}}, "ground_state": {"method": "r²SCAN", "program": "dft", "energy_above_hull_meV_per_atom": 20, "magnetic_order": "ferromagnetic", "kind_of_order_is_decided_in_this_method": false}, "notes_on_the_results": {"notes": ["Among the atoms of Ir, Vzz lies along 2 different directions.", "By Löwdin's projections in the DFT code, Ir's d orbitals hold 6.41 electrons, and dxy + dx²−y² − (dxz + dyz)/2 − dz² is +0.27, with z along the axis of Vzz. These counts move charge from anions to cations, so they compare only between sites with like neighbours, and to about 0.03 electron. A positive imbalance makes Vzz more positive, but uneven p orbitals, which aren't counted, often outweigh it.", "The gradient at Ir is less sure than the known error says.", "The gradients are those of the magnetic state, whose order, uneven filling of the orbitals or slight distortion can give a site a gradient or an asymmetry that the structure's symmetry forbids. Where it makes a site's atoms differ, the largest is given. Vzz runs from −2.72 to −2.42 at K2 and from −7.37 to +3.74 at O. An NQR line leaves out the hyperfine field of that order, which would split it.", "The remaining notes are on the crystal's structure and ground state.", "The magnetic order is undecided, since the lowest states are too close to rank with confidence.", "A distortion to a lower symmetry strains the crystal by up to 0.4% and shifts atoms by up to 0.07 Å, which is averaged out in the structure that is given.", "Without a U, the gap in r²SCAN of a compound with moments on an open d shell can be several times too narrow.", "We don't give the band gap with spin–orbit coupling, which is in doubt."]}, "run_times": {"this_property": ["r²SCAN single point with electric field gradients (22 atoms, 540 k-points, spin-polarised): 1.8 min on 16 vCPUs (Intel Xeon).", "r²SCAN single point with electric field gradients on a coarser k-mesh as a check (22 atoms, 250 k-points, spin-polarised): 67 s on 16 vCPUs (Intel Xeon).", "r²SCAN single point (22 atoms, 250 k-points, spin-polarised): 93 s on 16 vCPUs (AMD EPYC).", "Together these used 71 vCPU-minutes."]}}